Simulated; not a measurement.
{"formula": "Fe2Al3Si", "space_group": "Fd-3m", "property": "surface energy and work function", "of": {"face": "(1 1 1)", "termination": "half a plane of Si, with 3 Al at 0.47 Å beneath it as cut"}, "method": {"name": "r²SCAN on a slab", "program": "dft"}, "notes": ["The cut leaves half of one plane on each side, and a face that ends in a whole plane can have very different values.", "The cut breaks 12.0 Al–Al (2.78 Å), 12.0 Fe–Al (2.47 Å), 6.0 Al–Si (2.65 Å) and 6.0 Fe–Si (2.36 Å) bonds per nm², besides 24.1 Al–Al (3.06 Å) contacts, for the two new faces together.", "The slab is bare and stoichiometric. A learned potential (PET-OMat) chose its cut and starting positions, from which r²SCAN relaxed it.", "The remaining notes are on the crystal's structure and ground state.", "r²SCAN puts the magnetic metals Cr, Fe and Co too low in energy beside many of their compounds, so one that has been made can seem unstable, most of all where that element is among its competing phases.", "r²SCAN can give a metal moments that are too large, or that the real one lacks, and can choose the wrong order."], "caution": "Some of these results are doubtful; see the notes after them.", "values": {"surface_energy_J_per_m2": null, "work_function_eV": null}, "structure": {"origin_choice": 2, "cell": {"a": 10.727}, "sites": [["Fe", "32e", 0.2148, 0.2148, 0.2148], ["Al", "48f", 0.4232, 0.125, 0.125], ["Si", "16c", 0, 0, 0]], "relaxed_in": "r²SCAN", "starting_structure": "a calculated one from the Materials Project", "slab": {"atoms": 96, "thickness_A": 12.4, "surface_cell": {"a": 7.58, "b": 13.14, "gamma": 90.0}}}, "ground_state": {"method": "r²SCAN", "program": "dft", "energy_above_hull_meV_per_atom": 8, "magnetic_order": "antiferromagnetic"}, "notes_on_the_results": {"notes": ["The slab, or the cell that it's set against, may not have kept the crystal's state of spins and orbitals. So its figures are unreliable, and none is given as a value."], "on_the_method": {"known_error": "None applies, since it gives no value."}}, "run_times": {"this_property": ["The learned potential PET-OMat, first guess at the structure, which DFT may not use (24 atoms): 8 s on 4 vCPUs (AMD EPYC).", "The learned potential PET-OMat, screening and relaxations of candidate slabs, 4 runs: from 63 s (at most 96 atoms, 1 face) to 3.1 min (at most 96 atoms, 4 faces) on 16 vCPUs (AMD EPYC), summing to 6.8 min.", "r²SCAN relaxation in a fixed cell, 6 runs (spin-polarised, cell with vacuum): from 13 min (48 atoms, 25 k-points, 10 steps) to 2.0 h (96 atoms, 15 k-points, 10 steps) on 16 vCPUs, summing to 3.7 h.", "r²SCAN single point, 8 runs (spin-polarised): from 3.4 min (48 atoms, 64 k-points, cell with vacuum) to 34 min (72 atoms, 48 k-points, cell with vacuum) on 16 vCPUs, summing to 1.7 h.", "r²SCAN single point, 2 runs (spin-polarised): 18 min (96 atoms, 40 k-points, cell with vacuum) and 55 min (48 atoms, 440 k-points) on 32 vCPUs.", "Together these used 126 vCPU-hours.", "These runs were for 6 cuts of its faces together."]}}